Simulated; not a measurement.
{"formula": "TiO2", "space_group": "I4_1/amd", "property": "point defect", "of": {"defect": "interstitial O"}, "method": {"name": "HSE06 supercell at one k-point, with the atoms relaxed from where r²SCAN left them after a search in PBEsol, and corrected for its size, with r²SCAN's changes of energy in a larger supercell of 144 atoms", "program": "VASP 6.6.1, with our DFT code for the band gap and the permittivities, and pydefect 0.10.1 for the correction", "known_error": "This sort of defect wasn't checked systematically, but donors' levels deeper than 0.1 eV were 0.3 eV from measured ones on average, and anion vacancies' 0.5 eV; those tests had no larger supercell and no relaxation in the hybrid."}, "notes": ["Charges from +4 to −2 were calculated, in a supercell of 72 atoms whose images lie 9.6 Å apart. There, at one mean-value k-point, away from Γ, VASP relaxed 27 defect structures with PBEsol, and then, with r²SCAN, the best at each charge that the defect held. A relaxation stops, often at its first step in the second functional, once it is predicted to gain under 4 meV more in the first or 8 meV in the second, and that gain is counted. One that runs out of steps may have up to 50 meV left. The size correction (after Kumagai and Oba) uses a static permittivity of 27 to 57 by axis.", "Each charge's spin was chosen in PBEsol, at a k-point that splits degenerate levels, so a higher one may be the true one. Only the nearest neighbours are listed, so longer bonds may be left out.", "In such a compound of Ti, HSE06's gap may be too wide as well as too narrow, and the levels' depths err with it.", "The remaining notes are on the crystal's structure and ground state.", "The gap in r²SCAN is typically 20 to 30% too narrow, by our tests."], "caution": "Some of these results are doubtful; see the notes after them.", "structure": {"origin_choice": 2, "cell": {"a": 3.778, "c": 9.583}, "sites": [["Ti", "4a", 0, 0.75, 0.125], ["O", "8e", 0, 0.25, 0.0823]], "relaxed_in": "r²SCAN", "starting_structure": "a measured one from the Crystallography Open Database"}, "values": {"host_band_gap_eV": 3.67, "stable_charges": [3, 2, 0, -2], "further_charges_may_be_stable": true, "transition_levels": [{"charges": "+3/+2", "above_valence_band_eV": 1.05, "below_conduction_band_eV": 2.62}, {"charges": "+2/0", "above_valence_band_eV": 1.31, "below_conduction_band_eV": 2.35}, {"charges": "0/-2", "above_valence_band_eV": 2.93, "below_conduction_band_eV": 0.74}], "capture_of_a_carrier": {"charge_before": 3, "captures": "electron", "zero_phonon_line_eV": 2.62, "relaxation_energy_eV": 1.29, "mean_phonon_energy_meV": 95, "huang_rhys_factor": 13.5, "classical_barrier_to_nonradiative_capture_eV": 0.34, "emission_peak_if_radiative_eV": 1.33, "emission_width_at_300_K_eV": 0.85}}, "ground_state": {"method": "r²SCAN", "program": "our DFT code", "energy_above_hull_meV_per_atom": 0, "magnetic_order": "none"}, "notes_on_the_results": {"notes": ["VASP then relaxed the perfect cell and eight of the defect's structures in HSE06, on the same lattice. The perfect cell's atoms moved by up to 0.01 Å, which gained 0.03 eV, and the defect's structures were given the same moves beforehand. The valence-band top is the perfect cell's highest level, moved by r²SCAN's step from its k-point to the true top. The gap of 3.67 eV is HSE06's by our DFT code on r²SCAN's structure, plus the 0.03 eV by which relaxing widened it at the cell's k-point.", "The study in r²SCAN has these doubts. At a charge of +4, but for the move of the valence-band top to HSE06's, holes are bound hardly more deeply than in the perfect crystal, if at all, and may lie on the host. So that charge isn't counted. Whether a charge more positive than +3 is stable isn't known, since that turns on an energy that this method can't give. The hybrid started only from its structures, so a level beside a charge of +4 isn't settled here either.", "With r²SCAN, VASP also relaxed the states that are stable or nearly so in a larger supercell, of 144 atoms whose images lie 12.2 Å apart, and corrected them likewise. That changed their energies by +0.11 eV at +4, +0.05 eV at +3, +0.02 eV at +2, +0.04 eV at +1, −0.02 eV at 0, 0.00 eV at −1 and +0.01 eV at −2. HSE06 wasn't run in that cell, and its energies at those charges are given the same changes.", "As the Fermi level rises through the gap, the defect's charge goes from +3 to +2, then 0, then −2. (+3/+2) lies 1.05 eV above the valence-band top and 2.62 eV below the conduction-band bottom. (+2/0) lies 1.31 eV above the valence-band top and 2.35 eV below the conduction-band bottom. It takes more than one electron at once (negative U), and there the charge +1 lies 0.57 eV higher. (0/−2) lies 2.93 eV above the valence-band top and 0.74 eV below the conduction-band bottom. It takes more than one electron at once (negative U), and there the charge −1 lies 0.25 eV higher.", "Counting from the valence-band top, the study from r²SCAN's energies, in HSE06's gap of 3.64 eV on r²SCAN's structure, has (+4/+3) at 0.25 eV; (+3/+2) at 0.98 eV; (+2/0) at 1.06 eV; (0/−2) at 2.71 eV. Not all of that study's levels are settled.", "At a charge of −2, it has 3 Ti at 1.87 to 2.23 Å and 1 O at 2.24 Å, and one O atom has moved 0.9 Å away from it. At a charge of 0, it has 1 O at 1.43 Å, and one O atom has moved 0.7 Å away from it. At a charge of +2, it has 2 O at 1.44 Å. At a charge of +3, with one unpaired electron and 86% of the atoms' spin on three O, it has 2 O at 1.34 Å.", "At a charge of +4 it can rearrange, but the best such structure that was found misses being stable by 0.31 eV where it comes nearest: it has 2 O at 1.29 Å.", "The defect's own relaxation in HSE06 gained 0.35 eV at +4, 0.09 eV at +3, 0.09 eV at +2, 0.18 eV at +1, 0.03 eV at 0, 0.01 eV at −1 and 0.04 eV at −2.", "At a charge of +3 the defect can capture an electron from the conduction-band bottom, which frees 2.62 eV. The atoms then move, by 1.8 amu^½ Å in mass-weighted distance, and give 1.29 eV to phonons, so the emission peaks at 1.33 eV. Of that relaxation, 0.36 eV is the correction for the cell's size, mostly for the ions' polarisation beyond it. The motion and its forces are only those within the cell. By the forces that set off that motion, the phonons' mean energy is 95 meV, and so the Huang–Rhys factor is 14. That makes the band 0.82 eV wide at half its height in the cold, and 0.85 eV at 300 K. The two states' parabolas cross 0.34 eV up, which is the classical barrier to capture without light. Any error in HSE06's gap passes into these energies. Stiff modes rule the phonons' mean energy, so the Huang–Rhys factor is a lower bound. In our one test, HSE06 put the emission of C in GaN 0.6 eV too low."]}, "run_times": {"this_property": ["Our DFT code, r²SCAN single point (6 atoms, 147 k-points): 3 s on 4 vCPUs (AMD EPYC).", "Our DFT code, HSE06 single point with band energies (6 atoms, 147 k-points, bands at 5 k-points): 23 s on 16 vCPUs (AMD EPYC).", "Our DFT code, r²SCAN single point with band energies (6 atoms, 243 k-points, bands at 4 k-points): 7 s on 4 vCPUs (AMD EPYC).", "Our DFT code, r²SCAN DFPT Γ-point phonons, permittivity and Born charges with their ground state (6 atoms, 200 k-points, further k-points of its own for the field's response): 23 s on 4 vCPUs (Intel Xeon).", "pydefect, finite-size charge corrections, 53 runs: 2 to 8 s each on 4 vCPUs, summing to 2.7 min.", "Its runs, timed or not, include those on the perfect crystal, and the semilocal search for the defect's structures."]}}